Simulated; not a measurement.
{"formula": "La2ScAlS6", "space_group": "P2_1/c", "property": "Bader charges", "method": {"name": "r²SCAN, with Bader's analysis of the density", "program": "our DFT code", "known_error": "In our tests on over 100 crystals, our DFT code's and VASP's mean charges of an element differed by 0.01 e in the median, and by about 0.3 e at most, in perchlorates, where our DFT code's match a calculation with all the electrons."}, "notes": ["A Bader charge is not an oxidation state: in a salt it's usually smaller, and in an alloy it also counts how the atoms share the space.", "Our own script averages the atoms' charges, and gives any maximum of the density on a bond between two like atoms of a non-metal or metalloid to those atoms.", "The remaining notes are on the crystal's structure and ground state.", "The gap in r²SCAN is typically 20 to 30% too narrow, by our tests."], "structure": {"cell": {"a": 6.523, "b": 7.056, "c": 11.451, "beta": 124.4}, "sites": [["La", "4e", 0.282, 0.0912, 0.752], ["Sc", "2a", 0, 0, 0], ["Al", "2d", 0.5, 0, 0.5], ["S", "4e", 0.1547, 0.0204, 0.2585], ["S", "4e", 0.2449, 0.6839, 0.0508], ["S", "4e", 0.3709, 0.1977, 0.052]], "relaxed_in": "r²SCAN", "starting_structure": "a calculated one from the Alexandria database"}, "values": {"mean_charges_e": {"La": 1.96, "Sc": 1.86, "Al": 2.37, "S": -1.36}, "mean_basin_volumes_Å3": {"La": 20.6, "Sc": 9.9, "Al": 4.7, "S": 26.9}}, "ground_state": {"method": "r²SCAN", "program": "our DFT code", "energy_above_hull_meV_per_atom": 28, "magnetic_order": "none"}, "run_times": {"this_property": ["Our DFT code, r²SCAN single point with Bader charges (20 atoms, 96 k-points): 21 s on 16 vCPUs (AMD EPYC)."]}}